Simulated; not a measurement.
{"formula": "V2Pd8Sb", "space_group": "C2/m", "property": "relaxed structure and formation energy", "method": {"name": "r²SCAN", "program": "dft", "known_error": "On magnetic metals in our tests, it missed measured formation enthalpies by 0.08 eV per atom and volumes by 2% on average. Its competing phases and elements may have used any of our builds. Put on one zero, their energies agreed within 0.13 meV per atom in nine of ten, but about one magnetic run in fifty ended in another state."}, "notes": ["A learned potential took the relaxation's first steps, and DFT finished it. No distortion of lower symmetry was looked for, except any that an order of spins or orbitals brings, so the crystal may be unstable against one.", "The values with spin–orbit coupling rest on a further run, with no atom moved and the spins started along c. All the others leave it out.", "The hull is built from a list of measured and predicted phases of these elements, in the same method. Most of those were relaxed by a learned potential and then loosely by DFT, which in a few left the potential's cell as it was.", "In our tests the cohesive energies of 22 transition metals missed by 0.4 eV per atom on average, and a compound carries its elements' errors in proportion.", "The states at the Fermi level are averaged over about 0.1 eV.", "A label such as Pd1 counts that element's sites, in the structure's order.", "The formation energy is relative to bcc V, fcc Pd (ferromagnetic in r²SCAN, unlike the real metal; the moments lower that metal by about 10 meV per Pd atom) and rhombohedral Sb.", "Our list of phases has no other structure of this formula, so none was compared.", "A non-collinear magnetic order, of which none was calculated, may be lower.", "r²SCAN can give a metal moments that are too large, or that the real one lacks, and can choose the wrong order."], "caution": "Some of these results are doubtful; see the notes after them.", "structure": {"cell": {"a": 14.113, "b": 3.986, "c": 6.144, "beta": 103.92}, "sites": [["V", "4i", 0.2758, 0, 0.356], ["Pd", "4i", 0.0975, 0, 0.463], ["Pd", "4i", 0.1812, 0, 0.918], ["Pd", "4i", 0.3501, 0, 0.7915], ["Pd", "4i", 0.4546, 0, 0.2672], ["Sb", "2a", 0, 0, 0]], "relaxed_in": "r²SCAN", "before_relaxation": {"source": "a calculated one from the Alexandria database", "space_group": "C2/m", "cell": {"a": 14.175, "b": 3.998, "c": 6.22, "beta": 104.53}, "sites": [["V", "4i", 0.2761, 0, 0.3546], ["Pd", "4i", 0.0995, 0, 0.4656], ["Pd", "4i", 0.182, 0, 0.919], ["Pd", "4i", 0.3492, 0, 0.7876], ["Pd", "4i", 0.4541, 0, 0.2675], ["Sb", "2a", 0, 0, 0]]}}, "values": {"formation_energy_eV_per_atom": -0.302, "energy_above_hull_meV_per_atom": 41, "cohesive_energy_eV_per_atom": 4.36, "band_gap_eV": 0.0, "states_at_fermi_level_per_eV_per_atom": 0.64, "unenhanced_sommerfeld_coefficient_mJ_per_K2_per_mol_of_atoms": 1.52, "density_g_per_cm3": 10.64, "volume_Å3_per_atom": 15.25, "magnetic_order": "antiferromagnetic", "kind_of_order_is_decided_in_this_method": true, "net_moment_μB_per_formula_unit": 0.0, "formation_energy_with_spin_orbit_eV_per_atom": -0.298, "band_gap_with_spin_orbit_eV": 0.0, "states_at_fermi_level_with_spin_orbit_per_eV_per_atom": 0.65, "dimensions_of_bonding": 3, "is_polar": false, "nearest_neighbours_Å": {"V–Pd": 2.63, "Pd–Pd": 2.68, "Pd–Sb": 2.72}, "neighbours": {"V": "10 Pd at 2.63 to 2.77 Å and 2 V at 2.87 Å [cuboctahedron]", "Pd1": "3 V (2 at 2.73 and 1 at 2.75 Å), 8 Pd at 2.74 to 2.90 Å and 1 Sb at 2.85 Å [cuboctahedron]", "Pd2": "8 Pd at 2.68 to 2.81 Å, 3 V (1 at 2.70 and 2 at 2.77 Å) and 1 Sb at 2.72 Å [cuboctahedron]", "Pd3": "3 V (1 at 2.63 and 2 at 2.68 Å), 7 Pd at 2.68 to 2.94 Å and 2 Sb at 2.96 Å [cuboctahedron]", "Pd4": "1 V at 2.71 Å, 2 Sb at 2.75 Å and 9 Pd at 2.80 to 2.94 Å [cuboctahedron]", "Sb": "12 Pd at 2.72 to 2.96 Å [cuboctahedron]"}, "shortest_distances_of_other_pairs_Å": {"V–Sb": 3.98, "Sb–Sb": 3.99}, "lowest_mixture_of_other_formulas": [{"formula": "VPd3", "space_group": "I4/mmm", "share_of_atoms": 0.416, "formation_energy_eV_per_atom": -0.278, "structure_is_from": "the Materials Project"}, {"formula": "Pd20Sb7", "space_group": "R-3", "share_of_atoms": 0.351, "formation_energy_eV_per_atom": -0.439, "structure_is_from": "the Materials Project"}, {"formula": "VPd2", "space_group": "Immm", "share_of_atoms": 0.234, "formation_energy_eV_per_atom": -0.314, "structure_is_from": "the Materials Project"}], "energy_above_that_mixture_meV_per_atom": 41}, "notes_on_the_results": {"notes": ["In its magnetic order, a distortion shifts atoms by up to 0.01 Å, which is averaged out in the structure that is given."]}, "run_times": {"relaxation_and_ground_state": ["The learned potential PET-OMat, first guess at the structure, which DFT may not use (11 atoms): 8 s on 4 vCPUs (AMD EPYC).", "r²SCAN single point, 2 runs (11 atoms): 6 s (200 k-points, light settings) and 23 s (72 k-points, spin-polarised) on 4 vCPUs (AMD EPYC).", "r²SCAN single point, 19 runs (spin-polarised): from 10 s (11 atoms, 200 k-points, light settings) to 88 s (22 atoms, 320 k-points) on 16 vCPUs (AMD EPYC), summing to 9.2 min.", "r²SCAN relaxation, 2 runs (spin-polarised): 26 s (11 atoms, 225 k-points, 5 steps) and 51 s (22 atoms, 120 k-points, 4 steps) on 16 vCPUs (AMD EPYC).", "r²SCAN single point with band energies, 2 runs (22 atoms, 320 k-points, bands at 185 k-points, spin-polarised): 2.5 to 2.6 min each on 16 vCPUs.", "r²SCAN single point with density of states (22 atoms, 60 k-points, 480-point k-mesh for the density of states, spin-polarised): 78 s on 16 vCPUs (AMD EPYC).", "r²SCAN+SOC single point with density of states (22 atoms, 60 k-points, 480-point k-mesh for the density of states): 5.5 min on 16 vCPUs (AMD EPYC).", "Together these used 6.0 vCPU-hours."]}}